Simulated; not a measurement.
{"material": "amorphous Si₉₄Ca₆ oxynitride with 52% N", "nominal_atomic_percent": {"Ca": 2.36, "N": 31.52, "O": 29.1, "Si": 37.01}, "how_its_cells_were_made": "The learned potential PET-MAD-S 1.6 cooled 6 melts of about 102 atoms (starting temperature 3700 to 4200 K) at 82 to 92 K/ps, with its pressure corrected to DFT's, to 45% of their starting temperature, and then to 300 K in a few ps. VASP, in r²SCAN+rVV10 without spin, then relaxed each glass's atoms and volume at 0 K. Springs kept the hot anions from pairing. So fast a quench leaves more disorder than a real glass has, and the composition may really crystallise or unmix.", "cell": "Number 5 of 6. One cell's values scatter about the glass's.", "atoms_in_the_cell": {"Ca": 2, "N": 32, "O": 30, "Si": 38}, "structure": {"method": "A learned potential's quench, last relaxed in r²SCAN+rVV10 by our DFT code.", "cubic_cell_side_angstrom": 10.624, "positions_angstrom": {"Ca": [[4.9, 1.57, 10.3], [3.94, 9.64, 7.97]], "N": [[2.44, 5.75, 2.12], [0.8, 7.33, 0.66], [4.48, 0.83, 6.62], [7.87, 3.86, 1.75], [2.52, 2.98, 6.16], [2.2, 5.49, 4.99], [1.22, 2.1, 9.89], [3.66, 7.4, 3.63], [9.18, 1.52, 4.92], [8.75, 7.29, 4.99], [8.43, 3.77, 6.91], [4.04, 7.45, 6.49], [5.55, 3.21, 6.5], [5.09, 0.08, 1.61], [0.66, 10.21, 10.37], [5.52, 2.77, 2.74], [9.31, 6.36, 7.66], [7.67, 4.72, 9.48], [5.97, 7.81, 4.17], [1.68, 3.31, 3.23], [5.32, 7.57, 1.31], [7.32, 2.01, 0.17], [1.7, 4.61, 0.13], [5.44, 5.17, 2.8], [6.68, 5.89, 6.6], [7.61, 1.23, 2.79], [3.31, 2.81, 1.21], [4.02, 5.13, 7.2], [7.67, 10.24, 8.86], [3.57, 3.01, 8.86], [7.27, 8.53, 6.62], [7.6, 3.86, 4.6]], "O": [[1.58, 6.02, 7.58], [1.1, 0.78, 5.46], [0.55, 7.71, 6.09], [3.29, 0.11, 9.85], [5.17, 9.01, 10.03], [10.58, 3.89, 5.16], [9.88, 1.8, 1.29], [1.53, 0.79, 2.04], [10.52, 5.13, 2.13], [9.82, 9.91, 1.83], [9.25, 8.43, 10.36], [1.91, 0.4, 7.82], [9.22, 1.79, 9.09], [0.65, 7.23, 3.5], [7.19, 0.69, 6.28], [3.85, 9.63, 4.96], [7.29, 9.31, 1.24], [6.38, 1.81, 8.5], [5.47, 6.79, 8.89], [9.05, 7.46, 2.12], [7.89, 9.79, 4.27], [10.45, 9.53, 4.4], [0.27, 2.29, 7.34], [10.29, 4.22, 8.92], [0.65, 8.13, 8.65], [9.51, 10.15, 6.72], [3.29, 6.93, 10.21], [5.47, 4.08, 0.32], [5.81, 0.67, 4.26], [3.39, 1.31, 3.84]], "Si": [[3.91, 3.45, 7.26], [4.29, 0.55, 4.97], [7.67, 0.76, 4.44], [10.21, 0.2, 5.39], [2.52, 3.24, 10.14], [7.73, 1.2, 9.32], [2.14, 6.25, 0.47], [0.22, 8.56, 10.15], [1.61, 1.63, 6.75], [10.55, 2.63, 8.89], [9.11, 3.22, 5.39], [5.18, 6.87, 2.86], [6.92, 4.22, 6.19], [4.42, 8.13, 4.93], [2.82, 6.07, 6.52], [10.3, 7.97, 4.77], [8.85, 4.73, 8.34], [8.31, 2.17, 1.58], [4.86, 7.4, 10.27], [0.18, 0.43, 1.2], [8.08, 6.95, 6.64], [5.91, 1.61, 6.96], [0.28, 7.0, 7.55], [7.13, 3.86, 0.12], [2.3, 6.48, 3.62], [4.69, 3.85, 1.76], [1.38, 4.4, 1.9], [5.91, 1.12, 2.6], [6.77, 3.98, 3.09], [8.78, 8.83, 1.23], [1.81, 0.52, 9.49], [1.59, 3.84, 4.92], [7.96, 9.99, 7.29], [2.53, 1.94, 2.59], [5.68, 9.29, 1.0], [5.2, 6.32, 7.36], [7.41, 8.39, 4.85], [10.48, 6.74, 1.98]]}}, "density": {"method": "The volume that VASP's r²SCAN+rVV10 gave after the learned potential's quench.", "known_error": "It was 4% from the measured density (root mean square) in 45 oxide glasses and dense films.", "g_per_cm3": 2.87}, "thermal_conductivity": {"method": "Calculated by the harmonic theory of Allen and Feldman, in r²SCAN+rVV10 without spin, by our plane-wave PAW DFT code. That relaxed the cell's atoms again at its volume, to 0.003 eV/Å, and found its force constants by perturbation theory, at 500 eV and Γ. They were interpolated to 4×4×4 wavevectors, with the long-ranged forces of the Born charges. A mode's diffusivity sums its couplings to the others by the heat flux, and we gave that sum's delta function a Gaussian's standard deviation of 1.6 meV, which is four spacings of the lower half of the modes. The modes have Bose–Einstein statistics, and the structure is frozen at every temperature. Anharmonicity, the long free paths of sound waves, any electrons' heat and a film's interfaces are left out.", "known_error": "It usually reads low, and it failed its check on films. For about 55 bulk oxide glasses at room temperature, it gave a median 0.8 of the measured value, and 0.65 to 1.1 for eight in ten. About a quarter of those were measured as diffusivities, which we multiplied by our own heat capacities. For 19 oxide and nitride films the median was 0.8 too, but that range was 0.5 to 1.6, and it predicted the changes between one laboratory's films no better than assuming none. In–Zn and In–Ga–Zn oxides read 0.45 to 0.75, and no oxide of Hf or Zr could be checked. Other temperatures are nearly unchecked, and the cold values can be much lower still, as Si₃N₄'s was at 100 K.", "cautions": ["Some of these results are doubtful; see the notes after them."], "at_300_k_w_per_m_k": 1.13, "along_x_y_and_z_at_300_k_w_per_m_k": [1.11, 1.16, 1.12], "by_temperature_w_per_m_k": {"100 K": 0.449, "150 K": 0.698, "200 K": 0.884, "250 K": 1.02, "300 K": 1.13, "400 K": 1.27, "500 K": 1.36, "600 K": 1.42}, "notes_on_the_results": {"cautions": ["In this cell, halving or doubling the Gaussian changes the value at 100 K by 11%."]}}, "dielectric_response": {"method": "Perturbation theory in r²SCAN+rVV10 by our DFT code, on a shifted 2×2×2 mesh, with the ions' part from the harmonic modes at Γ. One soft mode can dominate that part in a cell.", "known_error": "These weren't themselves checked against measurements. In 356 oxide cells both constants were a median 2% above those of a method in VASP, whose static constant erred by about 25% against measured oxides. That one was 1.6 to 1.8 times too high for five of nine films with much La or Zr, and only 0.4 to 0.6 of the four highest measured constants, those of Nb₂O₅, SrTa₂O₆, LaLuO₃ and a bismuth borate.", "electronic_dielectric_constant": 3.29, "static_dielectric_constant": 6.88, "mean_born_charges_e": {"Ca": 2.41, "N": -2.23, "O": -1.9, "Si": 3.25}}, "run_times": ["r²SCAN+rVV10 relaxation, perturbation theory with a field and Allen–Feldman sums in our DFT code (102 atoms): 442 s on 16 vCPUs (AMD EPYC)."]}